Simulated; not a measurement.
{"formula": "TlPO3", "space_group": "P2_1/c", "property": "refractive index and optical absorption", "method": {"name": "r²SCAN by independent particles, moved to HSE06's gap, without excitons, local fields, phonons or spin–orbit coupling", "program": "dft", "known_error": "In our tests on 54 crystals with direct gaps over 1.2 eV, it missed the refractive index measured below the gap by 3% on average, while Abbe numbers were about a quarter too high, and absorption near the edge was often only half the measured."}, "notes": ["If p, d or f levels of Tl form a band edge, spin–orbit coupling mixes them, which can brighten a weak or forbidden transition, though not one that parity forbids, and can shrink the spread between polarisations.", "The onsets share the error of HSE06's gap. In our tests on 56 compounds of Tl, Pb or Bi, HSE06 without spin–orbit coupling missed the measured gap by 0.5 eV on average, and was usually too wide.", "Coordinates of k are in the reciprocal axes of the conventional cell.", "The remaining notes are on the crystal's structure and ground state.", "The gap in r²SCAN is typically 20 to 30% too narrow, by our tests.", "With spin–orbit coupling a gap in r²SCAN is usually too narrow, so it needn't be nearer the real one than the gap without."], "caution": "Some of these results are doubtful; see the notes after them.", "structure": {"cell": {"a": 6.299, "b": 4.273, "c": 13.092, "beta": 111.49}, "sites": [["Tl", "4e", 0.1861, 0.1615, 0.4103], ["P", "4e", 0.3585, 0.5068, 0.6819], ["O", "4e", 0.1457, 0.139, 0.1852], ["O", "4e", 0.3612, 0.6555, 0.5796], ["O", "4e", 0.4362, 0.7446, 0.282]], "relaxed_in": "r²SCAN", "starting_structure": "a calculated one from the Open Quantum Materials Database"}, "values": {"refractive_index_at_long_wavelengths": 1.81, "electronic_permittivity": 3.28, "refractive_index_at_589_nm": 1.85, "refractive_index_at_589_nm_by_polarisation": {"along b": 1.82, "at 51° from c": 1.84, "at 30° from a": 1.88}, "birefringence_at_long_wavelengths": 0.052, "birefringence_at_589_nm": 0.057, "abbe_number": 35, "onset_of_direct_absorption_at_1_per_μm_eV": 5.51, "onset_above_band_gap_eV": 0.47, "onset_of_direct_absorption_at_10_per_μm_eV": 5.75, "direct_absorption_at_589_nm_per_μm": 0, "efficiency_of_an_ideal_solar_cell_0.5_μm_thick_by_direct_absorption_percent": 0.0}, "ground_state": {"method": "r²SCAN", "program": "dft", "energy_above_hull_meV_per_atom": 0, "magnetic_order": "none"}, "notes_on_the_results": {"notes": ["Every transition is moved up by 0.76 eV, which makes the least direct gap 5.27 eV, as in HSE06. The band gap in HSE06 is 5.05 eV, and without phonons nothing is absorbed between the two.", "The transition across r²SCAN's least direct gap, at a point near k = (0.32, 0, −0.18), is forbidden or nearly so: its Kane energy 2|p|²/m is under 0.01 eV. The first transition at that point whose mean Kane energy is 1 eV or more lies 0.27 eV higher.", "Some polarisation reaches 1 per μm at 5.50 eV, and at 5.65 eV all of them do, a spread of 0.14 eV. The first polarisation lies at 55° from a and the last along b, 90° apart.", "Up to 12 eV, the mean ε₂, smoothed, has peaks of 4.2 at 6.4 eV and 3.9 at 8.6 eV.", "Spin–orbit coupling, which is left out, narrows the least direct gap by 0.18 eV, and may move the onsets by as much."]}, "run_times": {"this_property": ["HSE06 single point with band energies (20 atoms, 18 k-points, bands at 8 k-points): 24 s on 16 vCPUs (AMD EPYC).", "r²SCAN single point with independent-particle optics, 2 runs (20 atoms, 60 k-points): 16 s (1 k-point for the optics, 41 empty bands) and 7.9 min (67 empty bands) on 4 vCPUs (AMD EPYC).", "Together these used 39 vCPU-minutes."]}}